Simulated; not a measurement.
{"formula": "PtPBr2", "space_group": "Cm", "property": "relaxed structure and formation energy", "method": {"name": "r²SCAN+rVV10", "program": "our DFT code", "known_error": "On layered crystals in our tests, it missed measured formation enthalpies by 0.08 eV per atom and volumes by 1.9% on average. Its competing phases and elements may have used any of our builds. Put on one zero, their energies agreed within 0.13 meV per atom in nine of ten, but about one magnetic run in fifty ended in another state."}, "notes": ["The values with spin–orbit coupling rest on a further run, with no atom moved. All the others leave it out. In our tests on six compounds, our DFT code and VASP differed by 0.01 eV per atom on average in the coupling's effect on the formation energy.", "The hull is built from a list of measured and predicted phases of these elements, in the same method. Most of those were relaxed by a learned potential and then loosely by DFT, which in a few left the potential's cell as it was.", "In our tests the cohesive energies of 22 transition metals missed by 0.4 eV per atom on average, and a compound carries its elements' errors in proportion.", "The states at the Fermi level are averaged over about 0.1 eV.", "A label such as Br1 counts that element's sites, in the structure's order.", "The formation energy is relative to fcc Pt, black P (measured enthalpies usually start from red P or else from white P, which lies higher) and solid Br₂.", "Our list of phases has no other structure of this formula, so none was compared."], "values": {"formation_energy_eV_per_atom": -0.457, "energy_above_hull_meV_per_atom": 41, "cohesive_energy_eV_per_atom": 3.61, "band_gap_eV": 0.0, "states_at_fermi_level_per_eV_per_atom": 0.28, "unenhanced_sommerfeld_coefficient_mJ_per_K2_per_mol_of_atoms": 0.66, "density_g_per_cm3": 6.84, "volume_Å3_per_atom": 23.43, "magnetic_order": "none", "formation_energy_with_spin_orbit_eV_per_atom": -0.441, "band_gap_with_spin_orbit_eV": 0.0, "states_at_fermi_level_with_spin_orbit_per_eV_per_atom": 0.27, "dimensions_of_bonding": 2, "is_polar": true, "nearest_neighbours_Å": {"P–Br": 2.19, "Pt–P": 2.29, "Pt–Br": 2.65}, "neighbours": {"Pt": "3 P (2 at 2.29 and 1 at 2.37 Å) and 3 Br (2 at 2.65 and 1 at 3.41 Å) [PtP₃Br₂ square pyramid; 3 more Br at 3.77 to 3.78 Å]", "P": "1 Br at 2.19 Å and 3 Pt (2 at 2.29 and 1 at 2.37 Å)", "Br1": "1 P at 2.19 Å", "Br2": "3 Pt (2 at 2.65 and 1 at 3.41 Å, the nearest two 85° apart)"}, "shortest_distances_of_other_pairs_Å": {"Pt–Pt": 3.59}, "lowest_mixture_of_other_formulas": [{"formula": "PtBr4", "space_group": "Pbca", "share_of_atoms": 0.625, "formation_energy_eV_per_atom": -0.318, "structure_is_by_analogy": true}, {"formula": "PtP2", "space_group": "Pa-3", "share_of_atoms": 0.375, "formation_energy_eV_per_atom": -0.797, "structure_is_from": "the Materials Project"}], "energy_above_that_mixture_meV_per_atom": 41}, "structure": {"cell": {"a": 6.52, "b": 3.588, "c": 8.497, "beta": 109.41}, "sites": [["Pt", "2a", 0, 0, 0], ["P", "2a", 0.2839, 0, 0.884], ["Br", "2a", 0.1577, 0, 0.6106], ["Br", "2a", 0.67, 0, 0.2379]], "relaxed_in": "r²SCAN+rVV10", "before_relaxation": {"source": "a calculated one from the Alexandria database", "space_group": "Cm", "cell": {"a": 6.62, "b": 3.656, "c": 8.932, "beta": 109.98}, "sites": [["Pt", "2a", 0, 0, 0], ["P", "2a", 0.284, 0, 0.8895], ["Br", "2a", 0.1556, 0, 0.6259], ["Br", "2a", 0.669, 0, 0.2259]]}}, "notes_on_the_results": {"notes": ["DFT reaches this structure both by itself and after a learned potential has taken the relaxation's first steps. No distortion of lower symmetry was looked for, except any that an order of spins or orbitals brings, so the crystal may be unstable against one.", "Through its 3 Br, Pt shares corners with 6 Pt (Pt–Br–Pt 75 to 85°). That count leaves out P.", "The strongest bonds, judged by their lengths, form layers, and the shortest contact between those is Br–Br at 3.66 Å.", "No lower state came from starting with parallel or opposed spins."]}, "run_times": {"relaxation_and_ground_state": ["The learned potential PET-MAD, first guess at the structure, which DFT may not use (4 atoms): 14 s on 4 vCPUs (AMD EPYC).", "Our DFT code, r²SCAN+rVV10 single point, 9 runs: from 8 s (4 atoms, 192 k-points, light settings) to 20 s (8 atoms, 120 k-points, spin-polarised, light settings) on 4 vCPUs (Intel Xeon), summing to 2.0 min.", "Our DFT code, r²SCAN+rVV10 single point (8 atoms, 96 k-points, spin-polarised, light settings): 9 s on 16 vCPUs (Intel Xeon).", "Our DFT code, r²SCAN+rVV10 relaxation, 2 runs (4 atoms): 17 s (2,304 k-points, 7 steps) and 20 s (400 k-points, 9 steps) on 16 vCPUs.", "Our DFT code, r²SCAN+rVV10 relaxation, 2 runs (4 atoms, 180 k-points): 15 s (6 steps) and 16 s (4 steps) on 4 vCPUs (Intel Xeon).", "Our DFT code, r²SCAN+rVV10 single point with band energies (4 atoms, 540 k-points, bands at 624 k-points): 14 s on 16 vCPUs (Intel Xeon).", "Our DFT code, r²SCAN+rVV10 single point with density of states (4 atoms, 1,536 k-points): 17 s on 16 vCPUs (Intel Xeon).", "Our DFT code, r²SCAN+rVV10+SOC single point with density of states (4 atoms, 1,536 k-points): 41 s on 16 vCPUs (Intel Xeon).", "Together these used 43 vCPU-minutes."]}}